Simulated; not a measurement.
{"formula": "NbFeCoZn", "space_group": "F-43m", "property": "magnetic ordering temperature, exchange couplings and magnons", "method": {"name": "r²SCAN linear response, with a classical Monte Carlo", "program": "The DFT code and UppASD 6.0.2"}, "notes": ["The spins are turned slightly, with all the electrons free to relax, and the energy is mapped on E = −Σ J e·e over pairs of unit vectors, so a positive J favours parallel spins.", "The Curie–Weiss temperature is much rougher than an ordering temperature, and can have the wrong sign where couplings compete.", "A coupling's neighbours are the number of such pairs that an atom of its first site has, on average.", "The remaining notes are on the crystal's structure and ground state.", "r²SCAN puts the magnetic metals Cr, Fe and Co too low in energy beside many of their compounds, so one that has been made can seem unstable, most of all where that element is among its competing phases.", "r²SCAN can give a metal moments that are too large, or that the real one lacks, and can choose the wrong order."], "caution": "Some of these results are doubtful; see the notes after them.", "values": {"neel_temperature_K": 626, "mean_field_temperature_K": 820, "curie_weiss_temperature_K": -581, "model_keeps_the_order": true, "magnon_bandwidth_meV": 651, "fastest_magnon_speed_km_per_s": 130, "mean_spins_with_what_they_induce_μB": {"Fe": 1.66, "Co": 1.1}, "chief_couplings": [{"pair": "Fe–Co", "distance_Å": 2.98, "neighbours": 4, "spins": "parallel", "J_meV": 24.4}, {"pair": "Fe–Co", "distance_Å": 2.98, "neighbours": 2, "spins": "opposed", "J_meV": -1.6}, {"pair": "Fe–Co", "distance_Å": 5.16, "neighbours": 4, "spins": "opposed", "J_meV": -21.9}, {"pair": "Fe–Co", "distance_Å": 5.16, "neighbours": 4, "spins": "opposed", "J_meV": -5.2}, {"pair": "Fe–Co", "distance_Å": 6.66, "neighbours": 8, "spins": "opposed", "J_meV": 1.5}, {"pair": "Fe–Co", "distance_Å": 6.66, "neighbours": 8, "spins": "parallel", "J_meV": 0.4}, {"pair": "Fe–Co", "distance_Å": 6.66, "neighbours": 8, "spins": "parallel", "J_meV": 0.0}, {"pair": "Fe–Fe", "distance_Å": 4.21, "neighbours": 8, "spins": "opposed", "J_meV": -17.7}, {"pair": "Fe–Fe", "distance_Å": 4.21, "neighbours": 4, "spins": "parallel", "J_meV": -9.8}, {"pair": "Fe–Fe", "distance_Å": 5.96, "neighbours": 4, "spins": "parallel", "J_meV": 5.5}, {"pair": "Fe–Fe", "distance_Å": 5.96, "neighbours": 2, "spins": "parallel", "J_meV": -1.8}, {"pair": "Co–Co", "distance_Å": 4.21, "neighbours": 12, "spins": "67% opposed", "J_meV": -12.8}, {"pair": "Co–Co", "distance_Å": 5.96, "neighbours": 4, "spins": "parallel", "J_meV": 3.9}, {"pair": "Co–Co", "distance_Å": 5.96, "neighbours": 2, "spins": "parallel", "J_meV": -1.2}]}, "structure": {"cell": {"a": 5.96}, "sites": [["Nb", "4a", 0, 0, 0], ["Fe", "4c", 0.25, 0.25, 0.25], ["Co", "4d", 0.75, 0.75, 0.75], ["Zn", "4b", 0.5, 0.5, 0.5]], "relaxed_in": "r²SCAN", "starting_structure": "a calculated one from the Open Quantum Materials Database"}, "ground_state": {"method": "r²SCAN", "program": "dft", "energy_above_hull_meV_per_atom": 144, "magnetic_order": "antiferromagnetic"}, "notes_on_the_results": {"notes": ["In this calculation it is a metal.", "All of one atom's couplings add up to: Fe +315, Co +274 meV. In such a sum each counts as positive where it favours this order. The model fades them out between 12 and 24 Å, and each sum is of the faded ones, though the chief couplings are given whole. Pairs that the crystal's symmetry relates have different couplings in this order, which no Heisenberg model on a rigid lattice would give. One cause may be that the order strains the cell, so that the pairs' lengths differ from those listed by up to 0.12 Å. The couplings are therefore averaged for all but the magnons, and then add up to: Fe +218, Co +205 meV. In the model, parallel spins lie 180 meV per spin above this order, with the structure held.", "In the model this order is stable against every small turn, so no spiral, canting or other order lies lower.", "Pairs with the small moments of Co carry 74% of the couplings. Such moments change their size as they turn, which the model leaves out, so the temperatures are rough. Couplings that oppose this order cancel 36% of those that favour it. The Monte Carlo's figure is sensitive to errors in that share.", "The magnons are from linear spin-wave theory without anisotropy. The higher magnons would be broadened by the electrons' spin flips.", "The response is on a k-mesh of 432 points, with a smearing of 0.1 eV.", "A metal's distant couplings converge slowly. In our test on 142 metals of up to 16 atoms, by the force theorem, a k-mesh 1.5 times as fine, with the couplings faded out by 36 Å, changed the mean-field temperature by a median 1%. It changed those stiffnesses and magnon speeds that we would give as values by a median 3%, and one in ten by over 14%, and it reversed the order's stability against small turns in 9 of the metals.", "The remaining notes are on the crystal's structure and ground state.", "In its magnetic order, a distortion strains the crystal by up to 2.0%, which is averaged out in the structure that is given."]}, "run_times": {"this_property": ["r²SCAN single point (16 atoms, 75 k-points, spin-polarised, light settings): 13 s on 4 vCPUs (AMD EPYC).", "r²SCAN single point with exchange couplings (16 atoms, 432 k-points, spin-polarised): 6.8 min on 16 vCPUs (Intel Xeon).", "UppASD, classical Heisenberg Monte Carlo temperature scan with the model's ground state and spin waves (8 spins and 8,704 couplings per cell, supercells of some thousands of spins): 8.9 min on 4 vCPUs (Intel Xeon).", "Together these used 2.4 vCPU-hours."]}}